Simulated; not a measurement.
{"material": "amorphous Zr₄₂Hf₂₆Si₁₉La₁₃ oxide", "family": "amorphous high-κ oxides", "design": {"base": "Zr", "second": "La", "second_percent": 13, "third": "Hf", "third_percent": 26, "fourth": "Si", "fourth_percent": 19, "nitrogen": 0}, "nominal_atomic_percent": {"Hf": 8.86, "La": 4.43, "O": 65.93, "Si": 6.47, "Zr": 14.31}, "method": "One cell of this glass, which learned potentials quenched from the melt and DFT then relaxed. One cell's values scatter about the glass's. Springs kept the hot anions from pairing. So fast a quench leaves more disorder than a real glass has, and the composition may really crystallise or unmix. VASP then calculated the cells in r²SCAN+rVV10 at one k-point, without spin. A cell counts as relaxed if no force is over 0.15 eV/Å. A learned potential proposes how the ions follow a strain or a field, and directions in which it slides are pinned. That can leave one cell's modulus a fifth too high. The moduli are Voigt's averages, an upper bound. Neighbours are counted within 1.32 times the cation's usual distance to its three nearest anions, and their means are over the cations. The mean bond length averages each kind of bond's median. The formation energy is from the elements' crystals and molecules, whose runs had their own cutoff and k-meshes, with no correction. The electrons' responses are plain r²SCAN's. The spectrum is of independent electrons on a finer mesh, with the empty bands raised by HSE06's shift. Tauc's line is fitted where α is 30,000 to 200,000 per cm, and no gap is given where it ends well below the cells' lowest transitions. The index is at 633 nm, from ε∞ in a finite field, with that spectrum's dispersion.", "check_against_measurements": {"summary": "Against measurements on dense films and bulk glasses of oxides and oxynitrides, this method's mean error, and its root-mean-square error in a change, were: density 1% low and 5% (45 cases); Young's modulus 18% low and 21% (29 cases); index 1% high and 3% (34 cases); dielectric constant κ 3% low and 37% (76 cases); Tauc gap 13% low and 23% (31 cases, and 1 with no value). Over amorphous materials of all sorts, they were 1% high and 2% for 50 bond lengths, and 1% high and 13% for 53 coordination numbers. No formation energy or thermal conductivity was compared.", "properties": {"density": {"bar": "met", "least_change_taken_as_resolved": "12%"}, "Young's modulus": {"bar": "missed, with an error in a change of 21% (23% among films), against a bar of 11% and 64% for predicting no change", "least_change_taken_as_resolved": "26%"}, "refractive index": {"bar": "missed, with an error in a change of 4.1% among films, against a bar of 3.5% and 19% for predicting no change", "least_change_taken_as_resolved": "7%"}, "dielectric constant κ": {"bar": "missed, with an error in a change of 37% (45% among films), against a bar of 15% and 90% for predicting no change", "least_change_taken_as_resolved": "57%"}, "Tauc gap": {"bar": "missed, with an error in a change of 23%, against a bar of 9% and 39% for predicting no change", "least_change_taken_as_resolved": "26%"}, "mean bond length": {"bar": "missed, with an error in a change of 2.7% among films, against a bar of 2% and 22% for predicting no change", "least_change_taken_as_resolved": "4%"}, "mean coordination number": {"bar": "missed, with an error in a change of 13% (15% among films), against a bar of 10% and 69% for predicting no change", "least_change_taken_as_resolved": "17%"}}}, "known_limit": "In the comparison with measurements, five of nine films with much La or Zr had a calculated κ of 1.6 to 1.8 times the measured one, though two of LaLuO₃ had a third too little. So a rise in κ that comes from adding either may not be real.", "atoms_in_the_cell": {"Hf": 9, "La": 4, "O": 66, "Si": 7, "Zr": 14}, "density_g_per_cm3": 5.832, "youngs_modulus_gpa": 104.415, "mean_coordination": 5.941, "mean_bond_length_angstrom": 2.119, "formation_energy_ev_per_atom": -3.543, "bulk_modulus_gpa": 102.441, "shear_modulus_gpa": 39.25, "failures": [], "structure_from_the_learned_potential": {"cubic_cell_side_angstrom": 11.045, "positions_angstrom": {"Hf": [[10.851, 6.983, 4.832], [3.978, 7.671, 1.058], [7.325, 1.777, 2.103], [5.91, 8.034, 9.299], [1.175, 7.281, 10.417], [5.067, 10.713, 3.321], [1.761, 5.354, 2.089], [9.734, 4.876, 2.449], [7.178, 7.306, 1.136]], "La": [[0.493, 4.375, 8.053], [4.277, 6.681, 4.696], [6.753, 4.863, 6.987], [10.738, 1.487, 2.836]], "O": [[3.746, 1.017, 2.373], [9.731, 4.356, 6.363], [1.269, 0.222, 10.337], [10.593, 8.588, 3.796], [1.773, 2.723, 9.672], [9.733, 3.802, 9.36], [1.967, 2.016, 3.825], [1.364, 8.559, 8.742], [6.507, 6.592, 5.426], [11.017, 6.725, 7.008], [6.582, 8.66, 7.467], [2.12, 6.036, 8.807], [2.707, 5.557, 6.385], [5.515, 6.092, 8.486], [3.895, 9.448, 2.24], [6.21, 3.345, 1.584], [8.988, 6.246, 3.768], [0.403, 0.586, 5.021], [10.721, 6.135, 9.79], [2.374, 8.744, 0.405], [8.7, 0.413, 3.057], [5.873, 1.454, 9.277], [3.889, 8.368, 6.669], [0.837, 10.865, 7.327], [8.492, 8.465, 2.028], [10.419, 1.879, 10.973], [9.284, 10.724, 6.231], [5.747, 8.609, 0.4], [6.611, 9.651, 4.313], [4.795, 4.345, 5.628], [7.681, 1.316, 0.151], [10.759, 8.868, 10.77], [3.109, 3.839, 2.308], [8.615, 5.736, 1.026], [2.38, 2.968, 6.286], [0.409, 6.983, 1.428], [7.56, 7.169, 10.181], [3.58, 0.8, 7.501], [6.103, 7.211, 2.858], [4.055, 7.463, 9.981], [3.888, 0.565, 10.777], [2.599, 5.987, 0.296], [1.656, 7.671, 5.271], [6.66, 0.085, 6.688], [9.042, 7.75, 5.869], [10.505, 1.985, 7.035], [3.947, 3.859, 8.089], [0.439, 5.44, 3.704], [4.595, 3.635, 10.514], [7.322, 9.825, 9.735], [7.261, 4.038, 10.245], [0.672, 10.47, 1.96], [9.41, 0.295, 8.907], [6.262, 1.324, 3.872], [4.872, 9.869, 9.015], [0.276, 4.111, 1.521], [5.537, 5.76, 0.459], [3.862, 10.912, 5.064], [8.904, 3.094, 2.526], [8.551, 6.2, 8.006], [8.706, 2.179, 5.143], [3.23, 6.706, 2.706], [8.021, 2.714, 7.64], [1.728, 1.806, 1.194], [6.131, 0.07, 1.641], [9.612, 8.712, 8.191]], "Si": [[0.953, 1.812, 10.726], [2.772, 2.301, 2.46], [5.963, 4.165, 0.242], [9.197, 2.866, 6.504], [3.484, 4.134, 6.533], [10.692, 0.451, 6.437], [9.515, 7.316, 7.362]], "Zr": [[8.834, 5.543, 10.018], [3.972, 1.922, 9.229], [7.609, 7.693, 4.244], [2.534, 10.646, 1.07], [5.969, 10.986, 10.662], [7.752, 0.387, 4.867], [2.356, 1.031, 5.712], [8.673, 2.126, 9.651], [10.527, 8.756, 1.845], [4.853, 10.146, 7.064], [2.137, 7.48, 7.169], [3.934, 5.454, 9.632], [0.029, 10.057, 9.209], [8.0, 10.058, 7.883]]}}, "structure_relaxed_by_dft": {"cubic_cell_side_angstrom": 11.014, "positions_angstrom": {"Hf": [[10.815, 6.917, 4.837], [3.973, 7.648, 1.084], [7.318, 1.774, 2.094], [5.867, 8.015, 9.244], [1.161, 7.255, 10.4], [5.064, 10.68, 3.322], [1.769, 5.33, 2.086], [9.729, 4.882, 2.41], [7.143, 7.293, 1.109]], "La": [[0.519, 4.341, 8.013], [4.271, 6.668, 4.688], [6.712, 4.828, 6.934], [10.717, 1.527, 2.852]], "O": [[3.75, 1.005, 2.38], [9.752, 4.359, 6.295], [1.259, 0.228, 10.328], [10.537, 8.53, 3.805], [1.766, 2.73, 9.655], [9.708, 3.785, 9.304], [1.996, 2.039, 3.837], [1.344, 8.54, 8.738], [6.504, 6.54, 5.369], [10.981, 6.708, 7.0], [6.544, 8.653, 7.41], [2.099, 6.028, 8.799], [2.688, 5.554, 6.377], [5.486, 6.072, 8.445], [3.899, 9.408, 2.258], [6.185, 3.347, 1.613], [8.977, 6.205, 3.759], [0.418, 0.58, 5.002], [10.664, 6.13, 9.766], [2.346, 8.705, 0.443], [8.691, 0.403, 3.024], [5.869, 1.455, 9.246], [3.876, 8.351, 6.656], [0.846, 10.824, 7.322], [8.455, 8.417, 2.061], [10.37, 1.878, 10.945], [9.274, 10.67, 6.203], [5.723, 8.605, 0.378], [6.602, 9.62, 4.314], [4.749, 4.3, 5.579], [7.654, 1.296, 0.152], [10.711, 8.847, 10.765], [3.141, 3.838, 2.287], [8.576, 5.727, 1.006], [2.313, 2.981, 6.296], [0.376, 6.934, 1.442], [7.515, 7.149, 10.125], [3.584, 0.826, 7.467], [6.054, 7.214, 2.825], [4.03, 7.449, 9.965], [3.881, 0.557, 10.755], [2.59, 5.966, 0.304], [1.644, 7.645, 5.247], [6.657, 0.119, 6.658], [9.001, 7.73, 5.851], [10.49, 1.978, 7.02], [3.933, 3.848, 8.065], [0.452, 5.391, 3.697], [4.571, 3.624, 10.497], [7.307, 9.778, 9.701], [7.232, 4.006, 10.224], [0.671, 10.455, 1.982], [9.37, 0.308, 8.864], [6.264, 1.328, 3.871], [4.845, 9.856, 8.977], [0.298, 4.069, 1.503], [5.529, 5.75, 0.456], [3.875, 10.876, 5.061], [8.885, 3.103, 2.492], [8.504, 6.163, 7.961], [8.753, 2.157, 5.085], [3.2, 6.689, 2.715], [8.006, 2.732, 7.569], [1.734, 1.803, 1.209], [6.122, 0.065, 1.65], [9.565, 8.681, 8.186]], "Si": [[0.943, 1.822, 10.715], [2.791, 2.303, 2.459], [5.937, 4.147, 0.259], [9.204, 2.87, 6.452], [3.451, 4.122, 6.513], [10.673, 0.439, 6.421], [9.472, 7.293, 7.346]], "Zr": [[8.79, 5.52, 9.968], [3.966, 1.917, 9.208], [7.613, 7.677, 4.204], [2.531, 10.614, 1.085], [5.956, 10.934, 10.641], [7.751, 0.377, 4.846], [2.355, 1.037, 5.704], [8.626, 2.125, 9.615], [10.493, 8.746, 1.862], [4.848, 10.135, 7.015], [2.119, 7.471, 7.153], [3.914, 5.442, 9.614], [0.023, 10.034, 9.206], [7.974, 10.036, 7.85]]}}, "run_times": ["melt and quench on the learned potential PET-MAD-S 1.6 (with VASP's single points, to correct its pressure), 6 runs (100 to 103 atoms): 7,003 to 9,142 s each on 4 vCPUs (AMD EPYC).", "r²SCAN+rVV10 relaxation in VASP, 6 runs (100 to 103 atoms): 448 to 2,792 s each on 16 vCPUs (AMD EPYC, Intel Xeon).", "r²SCAN response to a field in VASP, 4 runs (100 to 103 atoms): 1,283 to 2,104 s each on 16 vCPUs (AMD EPYC, Intel Xeon).", "r²SCAN+rVV10 force constants in VASP, 4 runs (100 to 103 atoms): 754 to 2,644 s each on 16 vCPUs (AMD EPYC).", "r²SCAN+rVV10 elastic constants in VASP, with no result: 1,578 s on 16 vCPUs (Intel Xeon).", "HSE06 levels in VASP, 4 runs (100 to 103 atoms): 241 to 518 s each on 16 vCPUs (AMD EPYC, Intel Xeon).", "r²SCAN optical spectrum in VASP, 4 runs (100 to 103 atoms): 737 to 1,123 s each on 16 vCPUs (AMD EPYC, Intel Xeon).", "r²SCAN+rVV10 elastic constants in VASP, 5 runs (100 to 103 atoms): 830 to 1,688 s each on 16 vCPUs (AMD EPYC, Intel Xeon)."]}